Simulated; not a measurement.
{"formula": "GaGeBr5", "space_group": "Cc", "property": "Bader charges", "method": {"name": "r²SCAN+rVV10, with Bader's analysis of the density", "program": "our DFT code", "known_error": "In our tests on over 100 crystals, our DFT code's and VASP's mean charges of an element differed by 0.01 e in the median, and by about 0.3 e at most, in perchlorates, where our DFT code's match a calculation with all the electrons."}, "notes": ["A Bader charge is not an oxidation state: in a salt it's usually smaller, and in an alloy it also counts how the atoms share the space.", "Our own script averages the atoms' charges, and gives any maximum of the density on a bond between two like atoms of a non-metal or metalloid to those atoms.", "The remaining notes are on the crystal's structure and ground state.", "The gap of a halide in r²SCAN+rVV10 is typically 25 to 35% too narrow, by our tests."], "caution": "The crystal's structure or ground state is in some doubt; see the notes after the results.", "values": {"mean_charges_e": {"Ga": 1.4, "Ge": 1.01, "Br": -0.48}, "mean_basin_volumes_Å3": {"Ga": 13.0, "Ge": 21.1, "Br": 38.3}}, "structure": {"cell": {"a": 11.127, "b": 9.161, "c": 10.185, "beta": 116.86}, "sites": [["Ga", "4a", 0, 0.1883, 0], ["Ge", "4a", 0.256, 0.2055, 0.7312], ["Br", "4a", 0.0877, 0.2989, 0.5099], ["Br", "4a", 0.134, 0.3121, 0.9145], ["Br", "4a", 0.1456, 0.0603, 0.2191], ["Br", "4a", 0.3339, 0.4464, 0.3181], ["Br", "4a", 0.4212, 0.1178, 0.5965]], "relaxed_in": "r²SCAN+rVV10", "starting_structure": "a calculated one from the Alexandria database"}, "ground_state": {"method": "r²SCAN+rVV10", "program": "our DFT code", "energy_above_hull_meV_per_atom": 49, "magnetic_order": "none"}, "notes_on_the_results": {"notes": ["The basins leave out 3% of the cell, where the density is under 0.001 electrons per bohr³.", "The remaining notes are on the crystal's structure and ground state.", "The crystal's relaxation moved far from the starting structure."]}, "run_times": {"this_property": ["Our DFT code, r²SCAN+rVV10 single point with Bader charges (14 atoms, 98 k-points): 21 s on 16 vCPUs (Intel Xeon)."]}}